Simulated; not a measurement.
{"formula": "V5Ru6As", "space_group": "Immm", "property": "plasma frequency and Fermi velocity", "method": {"name": "r²SCAN", "program": "The DFT code and BoltzTraP2 26.3.1", "known_error": "In our tests on 28 metals, its plasma frequencies missed the measured ones by 13% in the median and were mostly too high, most of all in the magnets Fe and FeSn, at 1.7 and 2.6 times the measured."}, "notes": ["BoltzTraP2 interpolated the bands from 4016 irreducible k-points. The sums over the Fermi surface are at 300 K, without spin–orbit coupling. The plasma frequency is Drude's, unscreened. All electrons are taken to have one mean free path λ, which isn't calculated. Correlations that make electrons heavier are left out.", "These are the figures of the magnetic order that is given, and can change much with that order.", "The remaining notes are on the crystal's structure and ground state.", "r²SCAN can give a metal moments that are too large, or that the real one lacks, and can choose the wrong order."], "caution": "The crystal's structure or ground state is in some doubt; see the notes after the results.", "structure": {"cell": {"a": 4.114, "b": 6.377, "c": 12.301}, "sites": [["V", "2a", 0, 0, 0], ["V", "4i", 0, 0, 0.3174], ["V", "4j", 0.5, 0, 0.1464], ["Ru", "4h", 0, 0.2249, 0.5], ["Ru", "8l", 0, 0.2644, 0.1682], ["As", "2d", 0.5, 0, 0.5]], "relaxed_in": "r²SCAN", "starting_structure": "a calculated one from the Alexandria database"}, "values": {"plasma_frequency_eV": 1.83, "rms_fermi_velocity_1e5_m_per_s": 1.65, "resistivity_times_mean_free_path_1e-16_ohm_m2": 26.1, "lowest_plasma_frequency_eV": 1.46, "highest_plasma_frequency_eV": 2.07, "resistivity_times_mean_free_path_along_best_axis_1e-16_ohm_m2": 21.9, "resistivity_times_mean_free_path_along_worst_axis_1e-16_ohm_m2": 38.7}, "ground_state": {"method": "r²SCAN", "program": "dft", "energy_above_hull_meV_per_atom": 45, "magnetic_order": "antiferromagnetic", "kind_of_order_is_decided_in_this_method": false}, "notes_on_the_results": {"notes": ["The plasma frequency is 2.07 eV along a, 1.91 along b and 1.46 along c, with a root mean square of 1.83. On their own k-mesh, these sums have 0.64 states per eV and atom at the Fermi level.", "The resistivity times λ is 21.9 × 10⁻¹⁶ Ω m² along a, 23.0 along b and 38.7 along c, with a harmonic mean of 26.1.", "The remaining notes are on the crystal's structure and ground state.", "The magnetic order is undecided, since the lowest states are too close to rank with confidence."]}, "run_times": {"this_property": ["r²SCAN single point with band energies, 31 runs (24 atoms, 288 k-points, spin-polarised): from 2.0 min (bands at 186 k-points) to 4.9 min (bands at 287 k-points) on 16 vCPUs (AMD EPYC), summing to 82 min.", "BoltzTraP2, band interpolation and Boltzmann transport, 4 runs (24 atoms): from 4 s (26 bands, 72 irreducible k-points) to 19 s (28 bands, 1,513 irreducible k-points) on 4 vCPUs (AMD EPYC), summing to 35 s.", "BoltzTraP2, band interpolation and Boltzmann transport (24 atoms, 28 bands, 4,016 irreducible k-points): 53 s on 32 vCPUs (AMD EPYC).", "Together these used 22 vCPU-hours."]}}